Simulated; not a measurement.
{"title": "Ag dissolved in MoP", "series": ["Ag in conducting borides, oxides and phosphides, between the sites", "Ag in conducting borides, oxides and phosphides, on a metal's site", "Ag in conducting borides, oxides and phosphides, on a non-metal's site", "Guests in MoP, between the sites", "Guests in MoP, on the Mo site", "Guests in MoP, on the P site"], "method": "Plane-wave PAW DFT in our DFT code, in a neutral periodic cell of the ideal crystal, of fixed size, at 0 K, with no zero-point energy or spin–orbit coupling. The learned potential PET-OMat-S 1.0 proposed starting structures, and gives none of the values. r²SCAN relaxed them with quicker settings: a 2×2×2 k-mesh, a smearing of 0.2 eV, coarser grids, larger cores for a host's late metals, and plane waves that fade out around 390 eV. r²SCAN's energies are single points at those structures, on a 5×5×5 mesh (interpolated from a coarser one) with that cutoff at 450 eV and a search for lower electronic and magnetic states, and are extrapolated from a smearing of 0.1 eV to none. PBEsol, RPBE and optB86b-vdW gave single points on the coarse mesh, with spin only where r²SCAN has moments and with those structures stretched to each one's own lattice, and take r²SCAN's correction for the mesh.", "definitions": "A solution energy is that of putting one guest atom in the crystal, and is positive where that costs energy. The guest comes from face-centred cubic Ag. A removed host atom goes to a reservoir at either of two limits. Each is where the host meets that pure element (body-centred cubic Mo; black P) or, if that comes first, where the other element's vacancies cost nothing. Each method has its own limits, which are named as in r²SCAN. These are outer bounds, which ignore antisites, the host's other compounds and any that the guest would form. A relaxation volume is by how much the defect would swell the crystal at a fixed shape (which the bulk modulus also assumes), from the cell's pressure. The strain energy is roughly what that swelling would take off the solution energy, and hasn't been taken off. A route's highest saddle includes the making of any vacancy, and so is its activation energy in equilibrium, along its easiest direction. Routes and sites that aren't listed aren't compared, and may be lower.", "known_errors": "These solution energies haven't been checked against measurements. Interstitials' barriers in compounds haven't been checked against measurements. In compounds, activation energies were on average 51% off the measured ones, and 9 of 10 were too high. That misses our mark for the values. In tests, a final mesh 1.6 times as dense moved 9 solution energies by 0.03 eV on average (0.9% of their size, and 0.06 eV at most). Cells of twice the size moved 15 solution energies by 0.05 eV on average (1.4% of their size, and 0.19 eV at most). VASP in our DFT code's place moved 9 solution energies by 0.01 eV on average (0.3% of their size, and 0.03 eV at most).", "doubts": ["Some of these results are doubtful; see the notes after them."], "host": {"name": "MoP", "structure": "WC type", "space_group": "P-6m2 (187)", "r²SCAN lattice constants, Å": [3.236, 3.236, 3.181], "r²SCAN bulk modulus, GPa": 233, "supercell": "128 sites, at least 12.73 Å from their images", "formation energy, eV per atom": {"r²SCAN": -0.71, "PBEsol": -0.76, "RPBE": -0.63, "optB86b-vdW": -0.69}, "r²SCAN mean Bader charges, e": {"Mo": 0.81, "P": -0.81}, "r²SCAN chemical potentials, in eV from the pure elements'": {"Mo-rich": {"Mo": 0.0, "P": -1.41}, "P-rich": {"Mo": -1.41, "P": 0.0}}}, "sites": {"on the Mo site": {"solution energy, eV": {"against pure Mo": {"r²SCAN": 3.33, "PBEsol": 3.31, "RPBE": 3.2, "optB86b-vdW": 3.21}, "Mo-rich": {"r²SCAN": 3.33, "PBEsol": 3.31, "RPBE": 3.2, "optB86b-vdW": 3.21}, "P-rich": {"r²SCAN": 1.92, "PBEsol": 1.79, "RPBE": 1.94, "optB86b-vdW": 1.84}}, "agreement": "r²SCAN, PBEsol, RPBE and optB86b-vdW put its value against pure Mo from 3.20 to 3.33 eV, a spread of 4% of r²SCAN's value.", "in r²SCAN": {"guest's nearest atoms' distances, Å": {"P": [2.55, 2.55, 2.55, 2.55, 2.55, 2.55], "Mo": [3.19, 3.19, 3.25, 3.25, 3.26, 3.26, 3.26, 3.26]}, "guest's Bader charge, e": 0.23, "guest's Bader volume, Å³": 14.6, "guest's moment, μB": 0.0, "relaxation volume, Å³": 6.3, "those distances in the perfect crystal, Å": {"P": [2.45, 2.45, 2.45, 2.45, 2.45, 2.45], "Mo": [3.18, 3.18]}, "guest's distance from the site, Å": 0.0, "largest move of a host atom, Å": 0.1, "strain energy of the fixed cell, eV": 0.02, "atoms around the guest (x y z from it, Å)": "P -1.66 -0.96 1.68; P 1.67 -0.96 1.68; P 0.00 1.92 1.68; P -1.66 -0.96 -1.68; P 1.66 -0.96 -1.68; P 0.00 1.92 -1.68; Mo 0.00 0.00 3.19; Mo 0.00 0.00 -3.19; Mo -1.63 -2.82 0.00; Mo -3.25 -0.01 0.00; Mo -1.62 2.82 0.00; Mo 1.64 -2.82 0.00; Mo 1.62 2.83 0.00; Mo 3.26 -0.01 0.00"}}, "on the P site": {"solution energy, eV": {"against pure P": {"r²SCAN": 4.16, "PBEsol": 4.03, "RPBE": 3.87, "optB86b-vdW": 3.9}, "Mo-rich": {"r²SCAN": 2.75, "PBEsol": 2.5, "RPBE": 2.61, "optB86b-vdW": 2.52}, "P-rich": {"r²SCAN": 4.16, "PBEsol": 4.03, "RPBE": 3.87, "optB86b-vdW": 3.9}}, "agreement": "r²SCAN, PBEsol, RPBE and optB86b-vdW put its value against pure P from 3.87 to 4.16 eV, a spread of 7% of r²SCAN's value.", "in r²SCAN": {"guest's nearest atoms' distances, Å": {"Mo": [2.6, 2.6, 2.6, 2.6, 2.6, 2.6], "P": [3.09, 3.1, 3.22, 3.22, 3.22, 3.22, 3.23, 3.23]}, "guest's Bader charge, e": -0.43, "guest's Bader volume, Å³": 16.1, "guest's moment, μB": 0.0, "relaxation volume, Å³": 6.7, "those distances in the perfect crystal, Å": {"Mo": [2.45, 2.45, 2.45, 2.45, 2.45, 2.45], "P": [3.18, 3.18]}, "guest's distance from the site, Å": 0.0, "largest move of a host atom, Å": 0.15, "strain energy of the fixed cell, eV": 0.02, "atoms around the guest (x y z from it, Å)": "Mo 1.73 1.00 -1.66; Mo 0.00 -1.99 1.66; Mo 0.00 -1.99 -1.66; Mo 1.73 1.00 1.66; Mo -1.73 1.00 -1.66; Mo -1.73 1.00 1.66; P 0.00 0.00 3.09; P 0.00 0.00 -3.10; P 1.60 -2.80 0.00; P 3.22 0.01 0.00; P -1.61 -2.79 0.00; P 1.62 2.79 0.00; P -3.23 0.01 0.00; P -1.62 2.79 0.00"}}, "added, as an interstitial": {"solution energy, eV": {"r²SCAN": 7.49, "PBEsol": 7.31, "RPBE": 7.27, "optB86b-vdW": 7.26}, "agreement": "r²SCAN, PBEsol, RPBE and optB86b-vdW put it from 7.26 to 7.49 eV, a spread of 3% of r²SCAN's value.", "in r²SCAN": {"form": "The guest lies off the sites, 1.87 Å from the nearest.", "guest's nearest atoms' distances, Å": {"P": [2.18, 2.18, 2.18], "Mo": [2.6, 2.6, 2.6, 2.61, 2.61, 2.61]}, "guest's Bader charge, e": -0.53, "guest's Bader volume, Å³": 13.3, "guest's moment, μB": 0.0, "relaxation volume, Å³": 22.4, "atoms around the guest (x y z from it, Å)": "P 1.89 1.10 0.01; P 0.00 -2.18 0.01; P -1.89 1.09 0.01; Mo 1.75 -1.01 -1.63; Mo 0.00 2.03 -1.64; Mo -1.75 -1.01 -1.64; Mo 1.75 -1.01 1.65; Mo -1.75 -1.01 1.65; Mo 0.00 2.02 1.65", "strain energy of the fixed cell, eV": 0.2}}}, "compared": {"Mo-rich": {"lowest of these sites": {"r²SCAN": "P site", "PBEsol": "P site", "RPBE": "P site", "optB86b-vdW": "P site"}, "each route's highest saddle over the guest on its lowest site, eV": {"as an interstitial": {"r²SCAN": 5.66, "PBEsol": 5.66, "RPBE": 5.47, "optB86b-vdW": 5.66}, "by Mo vacancies": {"r²SCAN": 6.5, "PBEsol": 7.07, "RPBE": 6.15, "optB86b-vdW": 6.6}, "by P vacancies": {"r²SCAN": 3.55, "PBEsol": 3.42, "RPBE": 3.16, "optB86b-vdW": 3.49}}, "lowest of these routes": {"r²SCAN": "by P vacancies", "PBEsol": "by P vacancies", "RPBE": "by P vacancies", "optB86b-vdW": "by P vacancies"}}, "P-rich": {"lowest of these sites": {"r²SCAN": "Mo site", "PBEsol": "Mo site", "RPBE": "Mo site", "optB86b-vdW": "Mo site"}, "each route's highest saddle over the guest on its lowest site, eV": {"as an interstitial": {"r²SCAN": 6.5, "PBEsol": 6.37, "RPBE": 6.14, "optB86b-vdW": 6.35}, "by Mo vacancies": {"r²SCAN": 4.51, "PBEsol": 4.73, "RPBE": 4.31, "optB86b-vdW": 4.54}, "by P vacancies": {"r²SCAN": 7.21, "PBEsol": 7.19, "RPBE": 6.34, "optB86b-vdW": 6.92}}, "lowest of these routes": {"r²SCAN": "by Mo vacancies", "PBEsol": "by Mo vacancies", "RPBE": "by Mo vacancies", "optB86b-vdW": "by Mo vacancies"}}}, "notes_on_the_results": {"doubts": ["The route by Mo vacancies has doubts, which its own record lists."]}, "run_times": ["r²SCAN relaxation of the perfect supercell, in our DFT code (128 atoms): 72 s on 16 vCPUs (AMD EPYC).", "r²SCAN single points at the full cutoff, on the fine mesh with a search for lower electronic states, and on the coarse mesh, in our DFT code (128 atoms): 1,116 s on 16 vCPUs (Intel Xeon).", "single points in PBEsol, RPBE, optB86b-vdW, in our DFT code (128 atoms): 131 s on 8 vCPUs (AMD EPYC).", "relaxations of a reference crystal or molecule in each functional, in our DFT code, 8 runs (1 to 8 atoms): 5 to 62 s each on 8 vCPUs (AMD EPYC, Intel Xeon).", "a search for single sites' forms with the learned potential PET-OMat-S 1.0, which only proposes structures, 2 runs (128 atoms): 40 to 42 s each on 4 vCPUs (Intel Xeon).", "r²SCAN relaxations of one site, in our DFT code, 2 runs (128 atoms): 116 to 380 s each on 8 vCPUs (AMD EPYC, Intel Xeon).", "r²SCAN single points at the full cutoff, on the fine mesh with a search for lower electronic states, and on the coarse mesh, in our DFT code, 5 runs (128 to 129 atoms): 35 to 45 s each on one H100.", "single points in PBEsol, RPBE, optB86b-vdW, in our DFT code, 3 runs (128 to 129 atoms): 12 to 22 s each on one H100.", "a search for forms and paths with the learned potential PET-OMat-S 1.0, which only proposes structures (129 atoms): 717 s on 8 vCPUs (Intel Xeon).", "a stretch of the search for the lowest path, which is many r²SCAN relaxations and elastic bands, in our DFT code (129 atoms): 120 s on one H100.", "single points in HSE06, in our DFT code (129 atoms): 58 s on one H100."]}